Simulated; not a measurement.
{"formula": "La3ONS2", "space_group": "C2/m", "property": "spin–orbit splittings at the band edges", "method": {"name": "r²SCAN with spin–orbit coupling", "program": "dft", "known_error": "In our tests on 11 semiconductors with no atom heavier than tellurium, r²SCAN's split-off energies were typically 5% under the measured ones (in Carrier and Wei, arXiv:cond-mat/0403409), while its gaps are usually too narrow, and its spin splittings have had only one test against measurement (Sakano et al., arXiv:1205.3005)."}, "notes": ["The bands, and so the gap, were made self-consistent with spin–orbit coupling, with no atom moved.", "The crystal has an inversion, which with time reversal keeps every level twofold, so no band's spins are split.", "Coordinates of k are in the reciprocal axes of the conventional cell.", "The remaining notes are on the crystal's structure and ground state.", "The gap in r²SCAN is typically 20 to 30% too narrow, by our tests."], "structure": {"cell": {"a": 15.88, "b": 4.091, "c": 10.07, "beta": 97.78}, "sites": [["La", "4i", 0.0447, 0, 0.2696], ["La", "4i", 0.2014, 0, 0.6706], ["La", "4i", 0.3854, 0, 0.0481], ["O", "4i", 0.4663, 0, 0.8565], ["N", "4i", 0.1013, 0, 0.8105], ["S", "4i", 0.2108, 0, 0.1552], ["S", "4i", 0.369, 0, 0.5235]], "relaxed_in": "r²SCAN", "starting_structure": "a calculated one, made by putting other elements into a structure from the Materials Project or the Crystallography Open Database and relaxing it with the learned potential PET-OMat"}, "values": {"r²SCAN_gap_without_the_coupling_eV": 2.28, "r²SCAN_gap_with_the_coupling_eV": 2.27, "valence_top_at": "zone-boundary point k = (1, 0, 0)", "conduction_bottom_at": "zone-boundary point k = (1, 0, 0)", "valence_spin_splitting_meV": 0, "valence_spin_splitting_coefficient_α_eV_Å": 0, "conduction_spin_splitting_meV": 0, "conduction_spin_splitting_coefficient_α_eV_Å": 0}, "ground_state": {"method": "r²SCAN", "program": "dft", "energy_above_hull_meV_per_atom": 4, "magnetic_order": "none"}, "notes_on_the_results": {"notes": ["Without the coupling, neither edge is a threefold level that lies clear of the other bands, so no split-off energy is given."]}, "run_times": {"this_property": ["r²SCAN+SOC single point with band energies (14 atoms, 36 k-points, with a search for the band edges over many further k-points): 21 s on 16 vCPUs (AMD EPYC)."]}}